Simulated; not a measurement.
{"formula": "PdCu3", "space_group": "Pm-3m", "property": "relaxed structure and ground state", "method": {"name": "HSEsol", "program": "dft", "in_general": "The crystal is relaxed with density functional theory in a plane-wave PAW code, using HSEsol, a hybrid of PBEsol with a quarter of exact exchange at short range, with spin. DFT starts from a learned potential's guess (PET-MAD or PET-OMat) where that lies near the starting structure, and from the starting structure too where the guess goes far. A few collinear magnetic orders are tried wherever a moment survives, and the relaxation keeps the starting symmetry unless such an order lowers it. All this is at 0 K, for perfectly ordered crystals, without zero-point energy, spin–orbit coupling, a Hubbard U or long-range dispersion forces. Here r²SCAN relaxes each crystal first and searches its magnetic orders. HSEsol then relaxes it again on a coarser k-mesh, and its energy is corrected to the usual mesh by the change that r²SCAN shows between the two. In HSE06, where we tested it, that leaves an error of about 2 meV per atom in an insulator, and up to 20 in a metal. Where both functionals give a crystal no moments and a gap of over 0.15 eV, and r²SCAN shows that the coarser mesh displaces its structure, that is corrected in the same way.", "caveats": ["HSEsol keeps HSE06's screening length, which HSE06's authors chose partly by its agreement with 13 solids' measured band gaps."]}, "notes": ["HSEsol began from r²SCAN's result, and ran on a coarser k-mesh. Its energy is corrected to the usual mesh by the change that r²SCAN shows between the two, which in a metal leaves it uncertain by 5 to 20 meV per atom."], "values": {"volume_Å3_per_atom": 12.3, "density_g_per_cm3": 10.03, "formation_energy_eV_per_atom": -0.144, "band_gap_eV": 0.0, "magnetic_order": "none"}, "structure": {"cell": {"a": 3.664}, "sites": [["Pd", "1a", 0, 0, 0], ["Cu", "3c", 0, 0.5, 0.5]], "relaxed_in": "HSEsol", "starting_structure": "a measured one from the Crystallography Open Database", "before_relaxation": {"space_group": "Pm-3m", "cell": {"a": 3.69}, "sites": [["Pd", "1a", 0, 0, 0], ["Cu", "3c", 0, 0.5, 0.5]]}}, "measured": ["Measured at an unlisted temperature: a = 3.690 Å (Wyckoff, The Structure of Crystals, second edition, 1931; COD 5910109). Cells that old were often given in kX units, and so may be 0.2% too short. The relaxed volume is 2.1% smaller."], "notes_on_the_results": {"notes": ["Relaxed PdCu₃: space group Pm-3m, 4 atoms in the primitive cell, 12.30 Å³ per atom, 10.03 g/cm³", "Neighbours: Pd has 12 Cu at 2.59 Å [cuboctahedron]. Cu has 4 Pd at 2.59 Å and 8 Cu at 2.59 Å [cuboctahedron]. The shortest Pd–Pd distance is 3.66 Å.", "Formation energy: −0.144 eV per atom, from fcc Pd (space group Fm-3m, ferromagnetic in the lowest state that our search found in HSEsol, unlike the real metal) and fcc Cu (space group Fm-3m).", "Magnetism: no moments. No lower state with moments came from a search in r²SCAN, or from a start with high spins in HSEsol.", "r²SCAN had relaxed the crystal to 12.39 Å³ per atom.", "Band gap (HSEsol): none, so it is a metal."]}, "run_times": {"this_calculation": ["r²SCAN single point, 6 runs (4 atoms): from 3 s (686 k-points, light settings) to 6 s (4,394 k-points) on 4 vCPUs (AMD EPYC), summing to 24 s.", "r²SCAN relaxation, 2 runs (4 atoms): 6 s (686 k-points, 5 steps) and 9 s (4,394 k-points, 4 steps) on 4 vCPUs (AMD EPYC).", "HSEsol single point, 3 runs (4 atoms, 500 k-points): from 24 s to 62 s (spin-polarised) on 16 vCPUs (Intel Xeon), summing to 2.3 min.", "HSEsol relaxation (4 atoms, 500 k-points, 4 steps): 84 s on 16 vCPUs (AMD EPYC).", "Together these used 61 vCPU-minutes."]}}